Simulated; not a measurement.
{"formula": "Ag2InF6", "space_group": "P2_1/c", "property": "lattice thermal conductivity", "of": {"temperature_K": 300}, "method": {"name": "harmonic phonons by finite displacements in r²SCAN", "program": "Our DFT code for the forces and phonopy 4.13 for the interpolation, with our own scripts for the force constants and sums", "known_error": "In our tests of r²SCAN, 11 of 136 crystals with a measured structure had an imaginary mode, and in 7 crystals whose lowest mode was at 20i to 73i cm⁻¹, VASP's lay within 9 cm⁻¹ of it."}, "notes": ["The electrons are smeared by 0.15 eV, which weakens any anomaly that comes from the Fermi surface.", "The k-points can move a metal's low modes far: in our tests a denser mesh raised one by half in one metal, and made a large imaginary one real in another.", "The spectrum is that of this magnetic state, and weak moments that the real metal lacks could hide an instability.", "Wavevectors q are in the reciprocal axes of the conventional cell.", "The remaining notes are on the crystal's structure and ground state.", "Without a U, r²SCAN can turn an insulating oxide or halide with moments into a metal.", "r²SCAN can give a metal moments that are too large, or that the real one lacks, and can choose the wrong order."], "caution": "The crystal's structure or ground state is in some doubt; see the notes after the results.", "values": {"conductivity_W_per_m_K": null}, "structure": {"cell": {"a": 5.787, "b": 5.429, "c": 10.761, "beta": 121.48}, "sites": [["Ag", "4e", 0.3223, 0.0689, 0.8053], ["In", "2a", 0, 0, 0], ["F", "4e", 0.0133, 0.1454, 0.1866], ["F", "4e", 0.2806, 0.7638, 0.6327], ["F", "4e", 0.3425, 0.1918, 0.0429]], "relaxed_in": "r²SCAN", "starting_structure": "a calculated one from the Alexandria database"}, "ground_state": {"method": "r²SCAN", "program": "our DFT code", "energy_above_hull_meV_per_atom": 59, "magnetic_order": "ferromagnetic", "kind_of_order_is_decided_in_this_method": false}, "notes_on_the_results": {"notes": ["No conductivity was calculated, since the Boltzmann equation needs every phonon to be real.", "There are imaginary modes at 1 of the 8 wavevectors that were calculated. The lowest calculated mode is 35i cm⁻¹ at q = (1/2, 0, 0). It has 60% of its kinetic energy on Ag and 40% on F. F moves furthest. So in r²SCAN the crystal would distort at 0 K, but that functional can invent such a mode in a magnetic metal. In our test it gave a stable ferromagnet (hcp Co) a mode of about 250i cm⁻¹ in two codes, where PBEsol has a real one at 266 cm⁻¹.", "The remaining notes are on the crystal's structure and ground state.", "Another structure of this formula, one from Alexandria in space group P4_2/mnm, lies 32 meV per atom below the crystal.", "The magnetic order is undecided, since the lowest states are too close to rank with confidence."]}, "run_times": {"this_property": ["Our DFT code, r²SCAN single point, 205 runs (spin-polarised): from 18 s (18 atoms, 128 k-points) to 14 min (36 atoms, 144 k-points) on 16 vCPUs, summing to 8.7 h.", "phonopy, phonon spectrum and thermal properties from given force constants (18 atoms): 2 s on 4 vCPUs (Intel Xeon).", "phonopy, phonon density of states from given force constants (18 atoms): 1 s on 4 vCPUs (Intel Xeon).", "Together these used 139 vCPU-hours."]}}